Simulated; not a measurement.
{"formula": "AgGaO2", "space_group": "R-3m", "property": "barrier to an ion's migration", "of": {"ion": "Ag", "charge": 1, "mechanism": "vacancy", "path": "the easiest"}, "method": {"name": "r²SCAN in a supercell, on paths from nudged elastic bands in the learned potential PET-MAD", "program": "The DFT code, with UPET 0.3.1 and ASE 3.30 for the paths", "known_error": "For vacancies of singly charged cations in eleven crystals in our tests, plain r²SCAN missed measured barriers by 0.1 eV on average, and at worst by 0.3 eV."}, "notes": ["The barrier is the least energy, above the lowest form of one isolated vacancy, at which the hops that were found join into an endless path. The energy to make the vacancy, its binding to other defects, and zero-point motion are left out.", "The supercell has 64 atoms and repeats every 9.3 Å, with the crystal's lattice held. The vacancy is made by removing Ag⁺, against a uniform background charge, so no polaron goes with it.", "The potential's own values, the neighbours at the saddle and the size corrections come from structures that the learned potential PET-MAD relaxed and DFT didn't. The potential was trained on r²SCAN, and has no notion of charge.", "Each energy has its own size correction, for the strain between the defect and its periodic copies, which the potential finds in a cell of 256 atoms.", "The search follows a limited number of forms and hops, and can miss a lower path.", "Fixed settings of the search for hops, unless a run says otherwise: BFGS relaxes the defect's forms to 0.015 eV/Å or for 150 steps, whichever comes first. A band starts with 5 to 9 images between its ends, and has springs of 1 eV/Å² and the improved tangent. FIRE moves it to 0.3 eV/Å or for 25 steps, and then, with its top image climbing and looser limits for the others, to 0.04 eV/Å or for 80 steps. A band that passes a resting place is split there. A top image that hasn't settled is then moved on its own, by BFGS. A hop is given up if its ends relax to other places, if over 0.12 eV/Å is left on its top image, or if an atom jumps over 2.2 Å between images. In a larger cell BFGS relaxes each form and saddle to 0.01 eV/Å or for 110 steps, with a saddle kept from moving along its band. Any band still running 120 minutes into the search is stopped, and so is any relaxation at 180 minutes.", "Fixed settings of DFT's correction of a hop: it takes up to 10 quasi-Newton steps, which start from the potential's force constants and move no atom over 0.2 Å. They end once the next is predicted to change the energy by under 0.02 eV, or 0.06 after the last that is allowed, and that change is added. A saddle whose first forces reach 0.15 eV/Å (rms) is also tested by a step off it, if any step is left.", "The remaining notes are on the crystal's structure and ground state.", "r²SCAN puts Cu's and Ag's filled d levels too high, so such a compound's gap is typically 0.8 to 1.5 eV too narrow, and can close."], "caution": "Some of these results are doubtful; see the notes after them.", "values": {"barrier_eV": 0.54, "path_crosses_the_crystal": "in the ab plane", "hops_calculated_in_DFT": [{"between": "two Ag sites", "length_Å": 2.98, "direction": "along a", "saddle_above_the_lowest_form_eV": 0.54}], "neighbours_of_the_moving_ion": {"at_the_limiting_saddle": "4 O at 2.51 to 2.54 Å and 2 Ga at 3.18 Å", "nearest_other_atom_there": "Ag at 2.73 Å", "nearest_O_there_had_they_not_moved": "2.56 to 2.59 Å", "nearest_O_when_it_is_on_its_lattice_site": "2 at 2.10 Å"}, "size_correction_in_the_barrier_eV": 0.0, "by_the_learned_potential_alone": {"barrier_eV": 0.54, "energies_along_the_limiting_hop_without_size_correction_eV": [0.0, 0.2, 0.47, 0.54, 0.47, 0.2, 0.0], "limiting_hop_bows_by_Å": 0.0}}, "structure": {"cell": {"a": 2.984, "c": 18.626}, "sites": [["Ag", "3a", 0, 0, 0], ["Ga", "3b", 0, 0, 0.5], ["O", "6c", 0, 0, 0.1128]], "relaxed_in": "r²SCAN", "starting_structure": "a calculated one from the Open Quantum Materials Database"}, "ground_state": {"method": "r²SCAN", "program": "dft", "energy_above_hull_meV_per_atom": 0, "magnetic_order": "none"}, "notes_on_the_results": {"notes": ["For the vacancy and the saddle, DFT's energy is that of a structure which the potential relaxed and DFT didn't, since DFT's forces on it were already small.", "On the potential's vacancy and saddle, r²SCAN found forces of 0.04 eV/Å (rms), so small that the energy to be gained by relaxing was only estimated.", "No barrier is given for all three directions, since Ag's sites don't join up in all three directions by hops of up to 6.3 Å, the longest that the search follows.", "In the supercell the potential has 0.54 eV for the saddle that limits its own easiest path, and on the same structures, with no atom moved, a second potential, PET-OMat, has 0.53 eV."]}, "run_times": {"this_property": ["The learned potential PET-MAD, relaxations and nudged elastic bands for a vacancy's hops (63 atoms, at least 1 path, minima and saddles relaxed again with 255 atoms): 59 s on 16 vCPUs (AMD EPYC).", "The learned potential PET-MAD, finite-difference Hessian to precondition DFT's steps, 2 runs (63 atoms): 34 to 42 s each on 4 vCPUs.", "r²SCAN single point, 2 runs (63 atoms, 1 k-point, charged cell): 24 to 26 s each on 4 vCPUs (AMD EPYC).", "Together these used 24 vCPU-minutes."]}}